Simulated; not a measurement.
{"series": "Ru on B's site in different crystals", "what_changes": "the host, in order of its band gap", "about": "These values are gathered from the members' own records, and the series may have further members that aren't given here. A pair of members is compared in the methods that have both. The methods disagree on it if two put it in opposite orders, each by more than any stated margin, and it's otherwise too close to tell if one is within that margin. Signs are counted likewise. A percentage is null where the mean size is within the margin. Agreement between methods doesn't show that they're right.", "quantities": [{"quantity": "the donor level, at which it stops being positive, in eV below the conduction-band bottom", "methods_and_checks": ["Each member is one guest atom in a supercell at one k-point, corrected for the cell's size, and usually by a larger cell in r²SCAN, which in narrow gaps has four. With VASP its structures were searched for in PBEsol and relaxed in r²SCAN, with rVV10 where that is named. The hybrids HSE06 and DD-RSH-CAM, in our DFT code, start mainly from those and from each other's, and r²SCAN's levels are set against HSE06's band edges, so the three aren't independent. Spin–orbit coupling is left out. Where an element has several sites, members may be on different ones. A value that isn't settled is left out, and the members' own records have further doubts. On 104 measured levels r²SCAN was 14% of the gap off on average, which passed our mark. It missed on 3d metals on a site and in Ge. On 105 measured levels HSE06 was 13% of the gap off on average, which passed our mark. It missed on 3d metals on a site, on interstitials and in Ge. On 98 measured levels DD-RSH-CAM was 16% of the gap off on average, which passed our mark. It missed on 3d metals on a site, on interstitials, in Ge, on single acceptors, on interstitial hydrogen and on 3d metals. The tests of the method as it's run here weren't blind: the calculation, and our rules for which values count, were refined after results on those cases had been seen, though nothing was fitted to them. In earlier blind tests against measurement, all three passed our mark on hydrogen and missed it on single donors, and r²SCAN passed it on 3d metals and missed it on single acceptors. A level in the gap is never negative, so the tally of signs says nothing here."], "members": [{"member": "BAs (F-43m)", "r²SCAN": 0.83, "HSE06": 0.91, "DD-RSH-CAM": 0.85}, {"member": "BP (F-43m)", "r²SCAN": 0.69, "HSE06": 0.8, "DD-RSH-CAM": 0.75}, {"member": "Al7BN8 (Cm)", "r²SCAN": 2.66, "HSE06": 2.82, "DD-RSH-CAM": 3.27}, {"member": "BN (P6_3/mmc)", "r²SCAN+rVV10": 3.5, "HSE06": 3.59, "DD-RSH-CAM": 4.34}, {"member": "BN (F-43m)", "r²SCAN": 2.26, "HSE06": 2.5, "DD-RSH-CAM": 2.82}], "agreement": {"margin": 0.05, "all methods": {"on_each_member's_sign": {"agree": 5, "disagree": 0}, "on_each_pair's_order": {"agree": 10, "disagree": 0}}, "DD-RSH-CAM against HSE06": {"on_each_member's_sign": {"agree": 5, "disagree": 0}, "on_each_pair's_order": {"agree": 10, "disagree": 0}, "mean_difference": 0.282, "mean_absolute_difference_as_percent_of_the_mean_size": 15.3, "mean_absolute_difference_in_changes_between_members_as_percent_of_their_mean_size": 28.3}, "r²SCAN against HSE06": {"on_each_member's_sign": {"agree": 4, "disagree": 0}, "on_each_pair's_order": {"agree": 6, "disagree": 0}, "mean_difference": -0.148, "mean_absolute_difference_as_percent_of_the_mean_size": 8.4, "mean_absolute_difference_in_changes_between_members_as_percent_of_their_mean_size": 6.9}}}, {"quantity": "the acceptor level, at which it turns negative, in eV above the valence-band top", "methods_and_checks": ["Each member is one guest atom in a supercell at one k-point, corrected for the cell's size, and usually by a larger cell in r²SCAN, which in narrow gaps has four. With VASP its structures were searched for in PBEsol and relaxed in r²SCAN, with rVV10 where that is named. The hybrids HSE06 and DD-RSH-CAM, in our DFT code, start mainly from those and from each other's, and r²SCAN's levels are set against HSE06's band edges, so the three aren't independent. Spin–orbit coupling is left out. Where an element has several sites, members may be on different ones. A value that isn't settled is left out, and the members' own records have further doubts. On 104 measured levels r²SCAN was 14% of the gap off on average, which passed our mark. It missed on 3d metals on a site and in Ge. On 105 measured levels HSE06 was 13% of the gap off on average, which passed our mark. It missed on 3d metals on a site, on interstitials and in Ge. On 98 measured levels DD-RSH-CAM was 16% of the gap off on average, which passed our mark. It missed on 3d metals on a site, on interstitials, in Ge, on single acceptors, on interstitial hydrogen and on 3d metals. The tests of the method as it's run here weren't blind: the calculation, and our rules for which values count, were refined after results on those cases had been seen, though nothing was fitted to them. In earlier blind tests against measurement, all three passed our mark on hydrogen and missed it on single donors, and r²SCAN passed it on 3d metals and missed it on single acceptors. A level in the gap is never negative, so the tally of signs says nothing here."], "members": [{"member": "BAs (F-43m)", "r²SCAN": 1.56, "HSE06": 1.47, "DD-RSH-CAM": 1.47}, {"member": "BP (F-43m)", "r²SCAN": 1.76, "HSE06": 1.64, "DD-RSH-CAM": 1.66}, {"member": "Al7BN8 (Cm)", "r²SCAN": 3.06, "HSE06": 2.8, "DD-RSH-CAM": 3.23}, {"member": "BN (P6_3/mmc)", "r²SCAN+rVV10": 3.32, "HSE06": 3.38, "DD-RSH-CAM": 4.26}, {"member": "BN (F-43m)", "r²SCAN": 4.66, "HSE06": 4.46, "DD-RSH-CAM": 4.89}], "agreement": {"margin": 0.05, "all methods": {"on_each_member's_sign": {"agree": 5, "disagree": 0}, "on_each_pair's_order": {"agree": 10, "disagree": 0}}, "DD-RSH-CAM against HSE06": {"on_each_member's_sign": {"agree": 5, "disagree": 0}, "on_each_pair's_order": {"agree": 10, "disagree": 0}, "mean_difference": 0.352, "mean_absolute_difference_as_percent_of_the_mean_size": 12.8, "mean_absolute_difference_in_changes_between_members_as_percent_of_their_mean_size": 28.1}, "r²SCAN against HSE06": {"on_each_member's_sign": {"agree": 4, "disagree": 0}, "on_each_pair's_order": {"agree": 6, "disagree": 0}, "mean_difference": 0.168, "mean_absolute_difference_as_percent_of_the_mean_size": 6.5, "mean_absolute_difference_in_changes_between_members_as_percent_of_their_mean_size": 5.8}}}, {"quantity": "formation energy from the elements at 0 K, with the Fermi level in mid-gap, in eV", "methods_and_checks": ["The guest comes from its element at 0 K, and any atom that it replaces returns to its own, so no compound limits their chemical potentials. The Fermi level is in the middle of HSE06's gap, and each method has its own lowest charge there. The elements have r²SCAN's structures and magnetic orders in each method, but for weak moments and moves worth under 0.05 eV, and any change that r²SCAN found in a larger supercell is added in each. Unless it's noted otherwise, the r²SCAN and rev-vdW-DF2 values are VASP's, shifted by our DFT code's difference from it on single points in r²SCAN. The HSE06 value comes from the same code and supercells as its levels, with no dispersion forces. The rev-vdW-DF2 value comes from single points in VASP on r²SCAN's structures and spins, at each charge within 0.5 eV of the lowest in r²SCAN. HSE06's and rev-vdW-DF2's formation energies haven't been checked against measurements."], "members": [{"member": "BAs (F-43m)", "note": "HSE06's value rests on elemental Ru, and a hybrid is poorly suited to a metal with partly filled d bands.", "r²SCAN": 2.76, "HSE06": 2.58, "rev-vdW-DF2": 3.01}, {"member": "BP (F-43m)", "note": "HSE06's value rests on elemental Ru, and a hybrid is poorly suited to a metal with partly filled d bands.", "r²SCAN": 2.82, "HSE06": 2.7, "rev-vdW-DF2": 3.08}, {"member": "Al7BN8 (Cm)", "note": "HSE06's value rests on elemental Ru, and a hybrid is poorly suited to a metal with partly filled d bands.", "r²SCAN": 3.53, "HSE06": 3.1, "rev-vdW-DF2": 4.0}, {"member": "BN (P6_3/mmc)", "note": "HSE06's value rests on elemental Ru, and a hybrid is poorly suited to a metal with partly filled d bands.", "r²SCAN+rVV10": 7.69, "HSE06": 7.4, "rev-vdW-DF2": 7.73}, {"member": "BN (F-43m)", "note": "HSE06's value rests on elemental Ru, and a hybrid is poorly suited to a metal with partly filled d bands. The shift of VASP's values is 0.29 eV downwards.", "r²SCAN": 10.51, "HSE06": 10.2, "rev-vdW-DF2": 10.66}], "agreement": {"margin": 0.1, "all methods": {"on_each_member's_sign": {"agree": 5, "disagree": 0}, "on_each_pair's_order": {"agree": 9, "disagree": 0, "too_close_to_tell": 1}}, "rev-vdW-DF2 against HSE06": {"on_each_member's_sign": {"agree": 5, "disagree": 0}, "on_each_pair's_order": {"agree": 9, "disagree": 0, "too_close_to_tell": 1}, "mean_difference": 0.5, "mean_absolute_difference_as_percent_of_the_mean_size": 9.6, "mean_absolute_difference_in_changes_between_members_as_percent_of_their_mean_size": 6.1}, "r²SCAN against HSE06": {"on_each_member's_sign": {"agree": 4, "disagree": 0}, "on_each_pair's_order": {"agree": 5, "disagree": 0, "too_close_to_tell": 1}, "mean_difference": 0.26, "mean_absolute_difference_as_percent_of_the_mean_size": 5.6, "mean_absolute_difference_in_changes_between_members_as_percent_of_their_mean_size": 4.6}}}]}